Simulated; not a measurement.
{"formula": "Li2CdGeS4", "space_group": "Pmn2_1", "property": "an insulator's quasiparticle gap, as photoemission measures it", "method": {"name": "G₀W₀, starting from the crystal as relaxed in r²SCAN", "program": "dft", "settings": {"start": "r²SCAN"}, "as_run": ["G₀W₀ from r²SCAN, by the DFT code, on the structure that r²SCAN relaxed in the DFT code, with the screening's full dependence on frequency and without spin–orbit coupling or phonons."], "by_quantity": ["band gap, least direct gap: G₀W₀ from r²SCAN"], "in_general": "One step of many-body perturbation theory corrects a starting functional's band edges for screened exchange and correlation. Excitons, phonons and spin–orbit coupling, which usually lower absorption edges, are left out. Started from r²SCAN it averaged 0.1 eV above 24 simple solids' measured gaps, and started from HSE06 0.3, scattering by 0.2. From r²SCAN, shallow filled d levels left gaps too narrow, by 1.4 eV in CuCl and 0.5 in ZnO, probably partly because our basis is incomplete. The DFT code calculates the quasiparticle levels. Our own scripts extrapolate them in plane waves and k-points, interpolate the corrections onto the crystal's denser bands, and for heavy atoms may estimate spin–orbit coupling from its effect in r²SCAN."}, "notes": ["G₀W₀ from r²SCAN, by the DFT code, on the structure that r²SCAN relaxed in the DFT code, with the screening's full dependence on frequency and without spin–orbit coupling or phonons."], "values": {"band_gap_by_G₀W₀_from_r²SCAN_in_eV": 4.09, "least_direct_gap_by_G₀W₀_from_r²SCAN_in_eV": 4.09, "excess_of_the_least_direct_gap_over_the_band_gap_by_G₀W₀_from_r²SCAN_in_eV": 0}, "structure": {"cell": {"a": 7.775, "b": 6.856, "c": 6.403}, "sites": [["Li", "4b", 0.2462, 0.1703, 0], ["Cd", "2a", 0, 0.3513, 0.4987], ["Ge", "2a", 0, 0.6738, 1.001], ["S", "2a", 0, 0.365, 0.8981], ["S", "2a", 0, 0.6926, 0.3473], ["S", "4b", 0.2289, 0.8319, 0.8797]], "relaxed_in": "r²SCAN", "starting_structure": "a measured one from the Crystallography Open Database"}, "notes_on_the_results": {"notes": ["Band gap by G₀W₀: 4.09 eV, direct, at Γ.", "In r²SCAN, G₀W₀'s two edge states lie 2.83 eV apart. With bare exact exchange in place of r²SCAN's exchange and correlation they would lie 9.7 eV apart, so screening takes back 5.6 eV. The quasiparticles' weights Z are 0.77 at the top and 0.81 at the bottom.", "Convergence: 16 k-points, with the screening and the empty bands cut off at 100 eV, give an unconverged 4.01 eV. Extrapolating the mesh, from 8 and 16 points, changes that by +0.01 eV. Extrapolating the basis, by runs with harder PAW files and cutoffs of up to 260 eV on a coarser mesh, and by a remainder that is fitted to higher cutoffs in small cells, changes it by +0.07 eV. The numerical error is about ±0.05 eV, mostly from the basis.", "Spin–orbit coupling changes r²SCAN's gap by under 0.02 eV."], "on_the_method": {"caveats": ["The numerical error is about ±0.05 eV, mostly from the basis."], "uncertainty_of_the_calculation": {"band gap": "0.05 eV"}}}, "run_times": {"this_calculation": ["G₀W₀@r²SCAN quasiparticle energies with their ground state, 4 runs (16 atoms): from 11 s (2 k-points, 839 bands, 100 eV screening cutoff) to 61 s (2 k-points, 1,707 bands, 165 eV screening cutoff) on 4 vCPUs (AMD EPYC), summing to 2.6 min.", "G₀W₀@r²SCAN quasiparticle energies with their ground state, 2 runs (16 atoms): 31 s (16 k-points, 839 bands, 100 eV screening cutoff) and 47 s (2 k-points, 3,313 bands, 260 eV screening cutoff) on 16 vCPUs (AMD EPYC).", "r²SCAN single point with band energies (16 atoms, 36 k-points, bands at 2 k-points): 18 s on 4 vCPUs (Intel Xeon).", "r²SCAN+SOC single point with band energies (16 atoms, 36 k-points, with a search for the band edges over many further k-points): 13 s on 16 vCPUs (AMD EPYC).", "Together these used 36 vCPU-minutes."]}}